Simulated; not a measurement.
{"formula": "Zr3CrAl3Ge2", "space_group": "P-62m", "property": "plasma frequency and Fermi velocity", "method": {"name": "r²SCAN", "program": "The DFT code and BoltzTraP2 26.3.1", "known_error": "In our tests on 28 metals, its plasma frequencies missed the measured ones by 13% in the median and were mostly too high, most of all in the magnets Fe and FeSn, at 1.7 and 2.6 times the measured."}, "notes": ["BoltzTraP2 interpolated the bands from 168 irreducible k-points. The sums over the Fermi surface are at 300 K, without spin–orbit coupling. The plasma frequency is Drude's, unscreened. All electrons are taken to have one mean free path λ, which isn't calculated. Correlations that make electrons heavier are left out.", "These are the figures of the magnetic order that is given, and can change much with that order.", "The remaining notes are on the crystal's structure and ground state.", "r²SCAN puts the magnetic metals Cr, Fe and Co too low in energy beside many of their compounds, so one that has been made can seem unstable, most of all where that element is among its competing phases.", "r²SCAN can give a metal moments that are too large, or that the real one lacks, and can choose the wrong order."], "values": {"plasma_frequency_eV": 2.07, "rms_fermi_velocity_1e5_m_per_s": 2.11, "resistivity_times_mean_free_path_1e-16_ohm_m2": 28.1, "lowest_plasma_frequency_eV": 1.97, "highest_plasma_frequency_eV": 2.26, "resistivity_times_mean_free_path_along_best_axis_1e-16_ohm_m2": 23.5, "resistivity_times_mean_free_path_along_worst_axis_1e-16_ohm_m2": 31.1}, "structure": {"cell": {"a": 6.684, "c": 4.059}, "sites": [["Zr", "3f", 0.4198, 0, 0], ["Cr", "1a", 0, 0, 0], ["Al", "3g", 0.764, 0, 0.5], ["Ge", "2d", "1/3", "2/3", 0.5]], "relaxed_in": "r²SCAN", "starting_structure": "a calculated one from the Alexandria database"}, "ground_state": {"method": "r²SCAN", "program": "dft", "energy_above_hull_meV_per_atom": 102, "magnetic_order": "antiferromagnetic"}, "notes_on_the_results": {"notes": ["The plasma frequency is 1.97 eV in the ab plane and 2.26 along c, with a root mean square of 2.07. On their own k-mesh, these sums have 0.65 states per eV and atom at the Fermi level.", "The resistivity times λ is 31.1 × 10⁻¹⁶ Ω m² in the ab plane and 23.5 along c, with a harmonic mean of 28.1."]}, "run_times": {"this_property": ["r²SCAN single point with band energies, 5 runs (18 atoms, 384 k-points, spin-polarised): from 48 s (bands at 70 k-points) to 2.5 min (bands at 320 k-points) on 16 vCPUs (Intel Xeon), summing to 8.3 min.", "BoltzTraP2, band interpolation and Boltzmann transport, 3 runs (18 atoms): from 4 s (18 bands, 32 irreducible k-points) to 5 s (20 bands, 168 irreducible k-points) on 4 vCPUs (AMD EPYC), summing to 14 s.", "Together these used 2.2 vCPU-hours."]}}